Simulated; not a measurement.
{"formula": "Ba(PF6)F", "space_group": "P-1", "property": "lattice thermal conductivity", "of": {"temperature_K": 600}, "method": {"name": "the phonons' Boltzmann equation with three-phonon, four-phonon and isotope scattering, and wave-like tunnelling between branches, on forces from r²SCAN", "program": "The DFT code, phono3py 4.13 and FourPhonon 1.3, with our own scripts for the force constants", "known_error": "In our tests near 300 K, some in PBEsol, crystals that were too anharmonic for this method or had imaginary modes came out at 0.3 to 4 times the measured value."}, "notes": ["The crystal is taken as perfectly ordered, and any mixing of its elements on one kind of site, as in a solid solution, would usually lower the conductivity, and greatly if their masses differ widely.", "Wavevectors q are in the reciprocal axes of the conventional cell.", "The remaining notes are on the crystal's structure and ground state.", "The gap of a halide in r²SCAN is typically 25 to 35% too narrow, by our tests."], "caution": "Some of these results are doubtful; see the notes after them.", "values": {"conductivity_W_per_m_K": null}, "structure": {"cell": {"a": 4.705, "b": 7.306, "c": 7.516, "alpha": 106.23, "beta": 102.12, "gamma": 90.3}, "sites": [["Ba", "2i", 0.1691, 0.3317, 0.2772], ["P", "2i", 0.3576, 0.1907, 0.7951], ["F", "2i", 0.1096, 0.0691, 0.8459], ["F", "2i", 0.1492, 0.1808, 0.5941], ["F", "2i", 0.2149, 0.386, 0.8942], ["F", "2i", 0.2837, 0.5905, 0.5946], ["F", "2i", 0.3951, 0.6865, 0.2478], ["F", "2i", 0.4367, 0.7954, 0.9973], ["F", "2i", 0.5048, 0.0045, 0.2964]], "relaxed_in": "r²SCAN", "starting_structure": "a guess, made by putting other elements into another crystal's structure, and relaxing or resizing it with learned potentials"}, "ground_state": {"method": "r²SCAN", "program": "dft", "energy_above_hull_meV_per_atom": 0, "magnetic_order": "none"}, "notes_on_the_results": {"notes": ["The conductivity isn't settled, since the calculation gives its phonons a mean width of 25.7% of their frequencies, counting none as over 100%, which is too wide for the method, whose limit is 8%. That width may be the method's error, since the crystal has stiff bonds, with phonons up to 915 cm⁻¹, and where such bonds swing, as in a molecular ion, this method can overstate four-phonon scattering. Without four-phonon scattering, whose calculated rates are unsure once they are so high, the mean width would be 3.7%. The fitted force constants give no imaginary phonon.", "The solution itself came to 0.74 W/(m K), as a mean over directions. That and the figures below may be far off, and count as no values. In our tests, crystals that were too anharmonic mostly came out at 0.4 to 0.9 times their measured conductivities, but CuI at 4 times. The force constants were fitted to the forces in 142 randomly displaced supercells, with Born charges found by perturbation theory with r²SCAN.", "By direction, the solution came to 0.92 W/(m K) along a, 0.63 along b and 0.67 along c.", "The heat capacity is 2.82 MJ/(m³ K). In displacements as large as classical thermal motion's, the cubic forces are 19% of the harmonic ones. The strongest bonds set that figure, which says little of a loosely held atom. Over all the modes, most of which carry little heat, the phonons' widths are on average 25.7% of their frequencies, and would be 3.7% without four-phonon scattering. Four-phonon collisions make 39% of the scattering of those that carry the heat.", "Half of the heat is carried by phonons below 51 cm⁻¹, and nine tenths below 326, in a spectrum that reaches 915 and whose widest gap runs from 575 to 723. Half is carried by free paths of over 0.97 nm, in modes that hold 1.7% of the heat capacity. Half is carried by phonons that are faster than 1.9 km/s, and half by those that live longer than 0.48 ps. These medians follow whichever modes still carry the heat, so more scattering can raise them.", "By frequency, in steps of 100 cm⁻¹ from zero, the shares of the heat are 56, 13, 17, 7, 0, 1, 0, 0 and 5%. By branch, counted from the lowest at each wavevector, the first 6 carry 16, 22, 13, 1, 1 and 1%, and the other 48 together 46%.", "These are the 8 modes with the largest shares of the heat on this mesh of 441 wavevectors, each with its number of equivalent wavevectors, its frequency, speed and lifetime, and their joint share: branch 3 at q = (0, 1/7, 0), ×2, 24 cm⁻¹, 3.4 km/s, 2.5 ps, 2.0%; branch 2 at q = (0, 0, 1/7), ×2, 14 cm⁻¹, 2.1 km/s, 6.1 ps, 1.8%; branch 3 at q = (0, 1/7, −1/7), ×2, 32 cm⁻¹, 3.8 km/s, 1.5 ps, 1.4%; branch 3 at q = (1/9, 0, 0), ×2, 31 cm⁻¹, 3.7 km/s, 1.2 ps, 1.4%; branch 3 at q = (0, 0, 1/7), ×2, 23 cm⁻¹, 3.4 km/s, 1.9 ps, 1.4%; branch 2 at q = (0, 1/7, 0), ×2, 14 cm⁻¹, 2.0 km/s, 5.0 ps, 1.4%; branch 2 at q = (1/9, 0, 0), ×2, 16 cm⁻¹, 2.1 km/s, 2.9 ps, 1.1%; branch 2 at q = (1/9, −1/7, 0), ×2, 23 cm⁻¹, 2.6 km/s, 2.2 ps, 1.0%. The modes nearest Γ also stand for the longer waves that the mesh misses, so their shares, and those of the lowest frequencies, depend on the mesh. The four-phonon rates are sampled at random, so the lifetime and share of a mode that is scattered mostly that way can be far off.", "It would be 43% higher without four-phonon scattering, the same with one isotope of each element, and the same by relaxation times, which treat every collision as resisting the flow. Tunnelling between modes gives 74% of it, or 0.55 W/(m K), which is left out of the shares of the heat above. Our own correction for the longest sound waves, which phono3py's mesh samples poorly, gives 3% of the conductivity. In grains of 100 nm, whose walls scatter every phonon, it is 0.73 W/(m K), or 99% as much. That includes 0.55 W/(m K) of tunnelling, which was calculated again with the walls' scattering added to the modes' widths. Of the heat in those grains, tunnelling aside, half is carried below 56 cm⁻¹ and nine tenths below 328, and the lowest three branches carry 49%. With tunnelling, the conductivity within such a grain is 0.91 W/(m K) along a, 0.63 along b and 0.66 along c. Tunnelling isn't calculated again for the mean values without four-phonon scattering and with one isotope of each element, but is held at 0.55 W/(m K).", "By the fitted force constants, the lowest optical mode at Γ is 54 cm⁻¹, with 68% of its kinetic energy on Ba and 26% on F; and the lowest mode of the waves that double the cell, at q = (0, 1/2, 0), is 32 cm⁻¹, with 58% of its kinetic energy on Ba and 34% on F. Under 40 cm⁻¹ the fit can be off by tens of cm⁻¹, and can hide a weak instability. A mode can be low because its atoms are heavy, so these shares needn't show which atom is held most loosely.", "At 600 K its phonons are strongly damped. Heat then also shifts their frequencies, which is left out, and can change the value by a third or more. The widths and the four-phonon share may be too high, and the conductivity too low, since the crystal has stiff bonds, with phonons up to 915 cm⁻¹, and where such bonds swing, as in a molecular ion, this method can overstate four-phonon scattering.", "A separate calculation of its harmonic spectrum, by frozen waves, found no imaginary mode at its own wavevectors."]}, "run_times": {"this_property": ["Drawing of randomly displaced supercells: 3 s on 4 vCPUs (AMD EPYC).", "r²SCAN single point, 106 runs: from 6 s (54 atoms, 2×2×2 k-mesh) to 26 s (90 atoms, 2×2×2 k-mesh) on 16 vCPUs (AMD EPYC), summing to 19 min.", "r²SCAN single point, 40 runs: from 8 s (54 atoms, 4 k-points) to 19 s (90 atoms, 2 k-points) on 4 vCPUs (AMD EPYC), summing to 8.7 min.", "r²SCAN DFPT permittivity and Born charges with their ground state (18 atoms, 45 k-points, further k-points of its own for the field's response): 12 s on 16 vCPUs (AMD EPYC).", "phono3py and FourPhonon, phonon Boltzmann transport with three-phonon scattering and randomly sampled four-phonon processes, after a fit of force constants to given forces (18 atoms, 441 three-phonon q-points): 12 min on 16 vCPUs (Intel Xeon).", "Together these used 8.9 vCPU-hours."]}}